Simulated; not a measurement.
{"formula": "BaLaAgTe2S", "space_group": "Cmcm", "property": "relaxed structure and formation energy", "method": {"name": "r²SCAN+rVV10", "program": "dft", "known_error": "On compounds with a large volume per atom in our tests, it missed measured formation enthalpies by 0.06 eV per atom and volumes by 1.7% on average. Its competing phases and elements may have used any of our builds. Put on one zero, their energies agreed within 0.13 meV per atom in nine of ten, but about one magnetic run in fifty ended in another state."}, "notes": ["A learned potential took the relaxation's first steps, and DFT finished it. No distortion of lower symmetry was looked for, except any that an order of spins or orbitals brings, so the crystal may be unstable against one.", "The values with spin–orbit coupling rest on a further run, with no atom moved. All the others leave it out.", "The hull is built from a list of measured and predicted phases of these elements, in the same method. Most of those were relaxed by a learned potential and then loosely by DFT, which in a few left the potential's cell as it was.", "In our tests the cohesive energies of 22 transition metals missed by 0.4 eV per atom on average, and a compound carries its elements' errors in proportion.", "Our list of phases has no other structure of this formula, so none was compared.", "r²SCAN+rVV10 puts Cu's and Ag's filled d levels too high, so such a compound's gap is typically 0.6 to 1.1 eV too narrow, and can close.", "With spin–orbit coupling a gap in r²SCAN+rVV10 is usually too narrow, so it needn't be nearer the real one than the gap without."], "structure": {"cell": {"a": 4.518, "b": 14.862, "c": 11.006}, "sites": [["Ag", "4c", 0, 0.4775, 0.25], ["Ba", "4c", 0, 0.7263, 0.25], ["La", "4a", 0, 0, 0], ["Te", "8f", 0, 0.3527, 0.0604], ["S", "4c", 0, 0.07, 0.25]], "relaxed_in": "r²SCAN+rVV10", "before_relaxation": {"source": "a calculated one from the Open Quantum Materials Database", "space_group": "Cmcm", "cell": {"a": 4.546, "b": 15.041, "c": 11.076}, "sites": [["Ag", "4c", 0, 0.4765, 0.25], ["Ba", "4c", 0, 0.7257, 0.25], ["La", "4a", 0, 0, 0], ["Te", "8f", 0, 0.3532, 0.0597], ["S", "4c", 0, 0.0692, 0.25]]}}, "values": {"formation_energy_eV_per_atom": -1.695, "energy_above_hull_meV_per_atom": 20, "cohesive_energy_eV_per_atom": 4.65, "band_gap_eV": 1.32, "gap_is_direct": false, "least_direct_gap_eV": 1.73, "density_g_per_cm3": 6.03, "volume_Å3_per_atom": 30.79, "magnetic_order": "none", "formation_energy_with_spin_orbit_eV_per_atom": -1.691, "band_gap_with_spin_orbit_eV": 1.16, "least_direct_gap_with_spin_orbit_eV": 1.64, "dimensions_of_bonding": 3, "is_polar": false, "nearest_neighbours_Å": {"Ag–S": 2.64, "Ag–Te": 2.79, "La–S": 2.94, "Ba–S": 3.24}, "neighbours": {"Ag": "2 S at 2.64 Å, 2 Te at 2.79 Å and 4 La at 3.58 Å [AgS₂Te₂ tetrahedron, angles 97 to 117°]", "Ba": "2 S at 3.24 Å (88° apart) and 6 Te (4 at 3.60 and 2 at 3.61 Å)", "La": "2 S at 2.94 Å, 4 Te at 3.22 Å and 4 Ag at 3.58 Å [LaS₂Te₄ octahedron]", "Te": "1 Ag at 2.79 Å, 2 La at 3.22 Å and 3 Ba (2 at 3.60 and 1 at 3.61 Å)", "S": "2 Ag at 2.64 Å (117° apart), 2 La at 2.94 Å and 2 Ba at 3.24 Å"}, "shortest_distances_of_other_pairs_Å": {"Ag–Ba": 3.7}, "lowest_mixture_of_other_formulas": [{"formula": "BaLaAgTe3", "space_group": "Cmcm", "share_of_atoms": 0.333, "formation_energy_eV_per_atom": -1.561, "structure_is_by_analogy": true}, {"formula": "La2S3", "space_group": "Pnma", "share_of_atoms": 0.278, "formation_energy_eV_per_atom": -2.538, "structure_is_from": "the Materials Project"}, {"formula": "BaAg2Te2", "space_group": "Pnma", "share_of_atoms": 0.278, "formation_energy_eV_per_atom": -0.917, "structure_is_from": "the Materials Project"}, {"formula": "BaTe", "space_group": "Fm-3m", "share_of_atoms": 0.111, "formation_energy_eV_per_atom": -2.114, "structure_is_from": "the Materials Project"}], "energy_above_that_mixture_meV_per_atom": 20}, "notes_on_the_results": {"notes": ["Through its 2 Te and 2 S, Ag shares edges with 3 Ba and 4 La, and corners with 2 Ag (Ag–S–Ag 117°) and 4 Ba. Through its 6 Te and 2 S, Ba shares faces with 2 Ba, edges with 3 Ag, 4 Ba and 6 La, and corners with 4 Ag and 4 La. Through its 4 Te and 2 S, La shares edges with 4 Ag, 6 Ba and 2 La, and corners with 4 Ba and 2 La (La–S–La 139°).", "The formation energy is relative to fcc Ag, bcc Ba, double hcp La, trigonal Te and orthorhombic S₈.", "No moments survive from a start with parallel spins.", "The band gap is indirect, from Γ to the zone-boundary point k = (0, 1, 0). The least direct gap lies at a point near k = (0, 0.67, 0). Here k is in the reciprocal axes of the conventional cell."]}, "run_times": {"relaxation_and_ground_state": ["The learned potential PET-MAD, first guess at the structure, which DFT may not use (12 atoms): 14 s on 4 vCPUs (AMD EPYC).", "r²SCAN+rVV10 single point, 3 runs (12 atoms): from 11 s (24 k-points) to 23 s (45 k-points, spin-polarised) on 4 vCPUs (AMD EPYC), summing to 55 s.", "r²SCAN+rVV10 relaxation (12 atoms, 45 k-points, 7 steps): 14 s on 16 vCPUs (AMD EPYC).", "r²SCAN+rVV10 single point with band energies (12 atoms, 24 k-points, bands at 49 k-points): 11 s on 16 vCPUs (AMD EPYC).", "r²SCAN+rVV10 single point with band energies (12 atoms, 24 k-points, bands at 15 k-points): 15 s on 4 vCPUs (AMD EPYC).", "r²SCAN+rVV10+SOC single point with band energies, 2 runs (12 atoms, 24 k-points): 18 s (bands at 10 k-points) and 26 s (with a search for the band edges over many further k-points) on 16 vCPUs (AMD EPYC).", "Together these used 24 vCPU-minutes."]}}